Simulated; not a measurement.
{"formula": "Sn2P2O7", "space_group": "P2_1/c", "property": "refractive index and optical absorption", "method": {"name": "r²SCAN by independent particles, moved to HSE06's gap, without excitons, local fields, phonons or spin–orbit coupling", "program": "dft", "known_error": "In our tests on 54 crystals with direct gaps over 1.2 eV, it missed the refractive index measured below the gap by 3% on average, while Abbe numbers were about a quarter too high, and absorption near the edge was often only half the measured."}, "notes": ["Coordinates of k are in the reciprocal axes of the conventional cell.", "The remaining notes are on the crystal's structure and ground state.", "The gap in r²SCAN is typically 20 to 30% too narrow, by our tests."], "caution": "The crystal's structure or ground state is in some doubt; see the notes after the results.", "values": {"refractive_index_at_long_wavelengths": 1.83, "electronic_permittivity": 3.34, "refractive_index_at_589_nm": 1.87, "refractive_index_at_589_nm_by_polarisation": {"at 21° from a": 1.85, "at 46° from c": 1.89, "along b": 1.89}, "birefringence_at_long_wavelengths": 0.037, "birefringence_at_589_nm": 0.041, "abbe_number": 26, "onset_of_direct_absorption_at_1_per_μm_eV": 4.58, "onset_above_band_gap_eV": 0.11, "onset_of_direct_absorption_at_10_per_μm_eV": 4.93, "direct_absorption_at_589_nm_per_μm": 0, "efficiency_of_an_ideal_solar_cell_0.5_μm_thick_by_direct_absorption_percent": 0.0}, "structure": {"cell": {"a": 5.227, "b": 9.661, "c": 7.443, "beta": 115.21}, "sites": [["Sn", "4e", 0.3535, 0.1178, 0.6408], ["P", "4e", 0.116, 0.6079, 0.3917], ["O", "2a", 0, 0, 0], ["O", "4e", 0.0846, 0.2302, 0.171], ["O", "4e", 0.1033, 0.5367, 0.2047], ["O", "4e", 0.4147, 0.6454, 0.5359]], "relaxed_in": "r²SCAN", "starting_structure": "a calculated one from the Materials Project"}, "ground_state": {"method": "r²SCAN", "program": "dft", "energy_above_hull_meV_per_atom": 16, "magnetic_order": "none"}, "notes_on_the_results": {"notes": ["Every transition is moved up by 0.66 eV, which makes the least direct gap 4.55 eV, as in HSE06. The band gap in HSE06 is 4.47 eV, and without phonons nothing is absorbed between the two.", "The transition across r²SCAN's least direct gap, at a point near k = (0.07, 0, −0.54), is weak: its Kane energy 2|p|²/m is 0.32 eV, as a mean over polarisations. The first transition at that point whose mean Kane energy is 1 eV or more lies 0.05 eV higher.", "Some polarisation reaches 1 per μm at 4.57 eV, and at 4.85 eV all of them do, a spread of 0.29 eV. The first polarisation lies at 7° from c and the last nearly perpendicular to the bc plane, 78° apart.", "Up to 12 eV, the mean ε₂, smoothed, has peaks of 3.6 at 5.4 eV, 4.2 at 6.8 eV and 2.5 at 8.2 eV.", "The onsets share the error of HSE06's gap. In our tests on crystals other than halides to which it gave 4 to 6 eV, HSE06 missed 14 measured band gaps by 0.4 eV on average, nearly always too narrow, and 28 edges of absorption by as much, either way.", "The remaining notes are on the crystal's structure and ground state.", "The crystal lies 16 meV per atom above another structure of this formula, a measured one (COD 4000542) in space group P-1."]}, "run_times": {"this_property": ["HSE06 single point with band energies (22 atoms, 18 k-points, bands at 5 k-points): 26 s on 16 vCPUs (AMD EPYC).", "r²SCAN single point with independent-particle optics, 2 runs (22 atoms, 48 k-points): 28 s (1 k-point for the optics, 40 empty bands) and 16 min (71 empty bands) on 4 vCPUs (AMD EPYC).", "Together these used 74 vCPU-minutes."]}}